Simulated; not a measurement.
{"formula": "BaIn2", "space_group": "P6_3/mmc", "property": "relaxed structure and formation energy", "method": {"name": "r²SCAN", "program": "dft", "known_error": "On alloys and other crystals with few anions or none in our tests, it missed measured formation enthalpies by 0.05 eV per atom and volumes by 1.5% on average. Its competing phases and elements may have used any of our builds. Put on one zero, their energies agreed within 0.13 meV per atom in nine of ten, but about one magnetic run in fifty ended in another state."}, "notes": ["A learned potential took the relaxation's first steps, and DFT finished it. No distortion of lower symmetry was looked for, except any that an order of spins or orbitals brings, so the crystal may be unstable against one.", "The hull is built from a list of measured and predicted phases of these elements, in the same method. Most of those were relaxed by a learned potential and then loosely by DFT, which in a few left the potential's cell as it was.", "The states at the Fermi level are averaged over about 0.1 eV.", "The formation energy is relative to bcc Ba and tetragonal In."], "structure": {"cell": {"a": 5.214, "c": 8.453}, "sites": [["Ba", "2b", 0, 0, 0.25], ["In", "4f", "1/3", "2/3", 0.0451]], "relaxed_in": "r²SCAN", "before_relaxation": {"source": "a calculated one from the Alexandria database", "space_group": "P6_3/mmc", "cell": {"a": 5.263, "c": 8.459}, "sites": [["Ba", "2b", 0, 0, 0.25], ["In", "4f", "1/3", "2/3", 0.0443]]}}, "values": {"formation_energy_eV_per_atom": -0.637, "energy_above_hull_meV_per_atom": 19, "cohesive_energy_eV_per_atom": 2.91, "band_gap_eV": 0.0, "states_at_fermi_level_per_eV_per_atom": 0.04, "unenhanced_sommerfeld_coefficient_mJ_per_K2_per_mol_of_atoms": 0.09, "density_g_per_cm3": 6.12, "volume_Å3_per_atom": 33.17, "magnetic_order": "none", "dimensions_of_bonding": 3, "is_polar": false, "nearest_neighbours_Å": {"In–In": 3.11, "Ba–In": 3.47}, "neighbours": {"Ba": "12 In (6 at 3.47 and 6 at 3.91 Å) and 2 Ba at 4.23 Å", "In": "4 In (3 at 3.11 and 1 at 3.46 Å) and 6 Ba (3 at 3.47 and 3 at 3.91 Å)"}, "lowest_mixture_of_other_formulas": [{"formula": "Ba7In13", "space_group": "P-3m1", "share_of_atoms": 0.889, "formation_energy_eV_per_atom": -0.59, "structure_is_by_analogy": true}, {"formula": "BaIn4", "space_group": "I4/mmm", "share_of_atoms": 0.111, "formation_energy_eV_per_atom": -0.513, "structure_is_from": "the Materials Project"}], "energy_above_that_mixture_meV_per_atom": -55}, "notes_on_the_results": {"notes": ["The crystal lies 19 meV per atom above another structure of this formula, one from the Materials Project in space group Imma. That structure has a formation energy of −0.655 eV per atom and 32.7 Å³ per atom, and is listed with 6 atoms in its primitive cell. On its own mesh of k-points, that structure's gap is zero in r²SCAN. The Materials Project or the COD lists a sample in that space group.", "The relaxed crystal is itself among the listed phases, one built by analogy with a form of BaTl₂.", "No moments survive from a start with parallel spins.", "It has no gap, as the valence and conduction bands overlap, by at least 0.48 eV."]}, "run_times": {"relaxation_and_ground_state": ["The learned potential PET-MAD, first guess at the structure, which DFT may not use (6 atoms): 14 s on 4 vCPUs (AMD EPYC).", "r²SCAN single point, 4 runs (6 atoms): from 6 s (245 k-points, spin-polarised, light settings) to 16 s (600 k-points) on 4 vCPUs, summing to 41 s.", "r²SCAN relaxation (6 atoms, 245 k-points, 6 steps): 20 s on 4 vCPUs (Intel Xeon).", "r²SCAN single point with band energies, 3 runs (6 atoms, 320 k-points): from 11 s (bands at 12 k-points) to 20 s (bands at 125 k-points) on 4 vCPUs (Intel Xeon), summing to 44 s.", "r²SCAN single point with band energies (6 atoms, 320 k-points, bands at 317 k-points): 7 s on 16 vCPUs (AMD EPYC).", "Together these used 9.8 vCPU-minutes."]}}